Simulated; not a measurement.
{"fragment": "Ir(CH3CH(CH2)CH3)F5", "formula": "IrC4H9F5", "abbreviations": {"CH3CH(CH2)CH3": "isobutyl, C4H9"}, "face": "IrAl(110)", "about": "Part of a network of reactions for the thermal atomic layer deposition of IrAl on itself. The slab was cut from the crystal at rev-vdW-DF2's lattice (a = 3.006 Å), and is 6.5 Å thick, with its lowest 50% of atoms held and Al and Ir outermost. In rev-vdW-DF2 it had the lowest surface energy, by only 1 to 3%, of 8 endings of 5 low-index faces that aren't polar, each in its smallest cell, at chemical potentials midway between those of the film's equilibria with its two neighbouring solids. In rev-vdW-DF2's tests of this slab with Cl, CO and an adatom, a finer k-mesh than the energies' moved an energy of adsorption by up to 0.04 eV (2.2%), a wider cell (where the site was the same) by 0.02 eV (1.0%), and more held layers by 0.08 eV (4.1%), where the percentages are of those energies' mean size.", "method": "Plane-wave PAW DFT. rev-vdW-DF2 made the structures and vibrations, from starts that learned potentials proposed, and r²SCAN+rVV10, optB88-vdW and RPBE are single points on those structures. optB88-vdW is close kin to rev-vdW-DF2, so their agreement shows little, and RPBE has no dispersion, so it binds large fragments too weakly. A star marks what is adsorbed. Each fragment is alone in its cell on a clean face, where a film that grows is crowded and rough. Energies are electronic, with no zero-point energy unless they say so. The slab is Al56Ir56, with its lowest 56 atoms held, in a cell of 1.79 nm² by 25 Å, with a dipole correction. Its k-mesh is 2×2 shifted for structures and 2×2 shifted for energies, which are extrapolated from a Gaussian smearing of 0.2 eV. Each energy had a search for lower electronic states. rev-vdW-DF2's also tested for a magnet, and the other methods have spin only where it found one. Free molecules and solids were relaxed in rev-vdW-DF2 too, in cells and meshes of their own, and each method has one cutoff for them and the slab. Atoms count as bonded within 1.22 times the sum of their covalent radii plus 0.1 Å, and hollows of different stacking aren't told apart. Wavenumbers are with the slab held still, so by the reduced mass the stretch of a bond to one of its atoms is too low, by up to about half where that atom is much the lighter.", "search": "The learned potential PET-MAD relaxed 112 starts, which were made by docking it at random sites. It then tried 96 changes to the lowest. Another learned potential relaxed 144 more starts. DFT relaxed 3 of the proposed structures.", "known_errors": ["Against 9 binding energies of H, O and small molecules on Ru, Rh and Ir, derived from measurements, the mean absolute error was 0.33 eV (29% of the mean size) in rev-vdW-DF2, 0.49 (43%) in r²SCAN+rVV10, 0.33 (29%) in optB88-vdW and 0.29 (25%) in RPBE. In rev-vdW-DF2, all of them were too strong. RPBE's error is mostly that of NH₃ and two alkanes, which it binds too weakly or not at all. In rev-vdW-DF2, 7 differences between them of over 0.2 eV (0.61 on average) were 25% off, and 100% had the right sign. So rev-vdW-DF2 missed our pass mark (0.2 eV and 25%, with differences under 50% off and 85% right in sign). Trends between faces are barely tested. No measured case had a halogen, a precursor or a large ligand, or was on Mo or a compound.", "In all 26 whole reactions that were checked against tabulated enthalpies (of metal halides, carbonyls and RuO₄), all four methods put the way from the gaseous precursor to the film too far uphill, by a mean 1.6 to 1.9 eV a molecule (47% to 57% of the mean size). Their spread doesn't show this error, and how it's shared among the steps is unknown.", "A random 75 early fragments were searched again, about three times as hard and from another seed. In rev-vdW-DF2 that found a state over 0.1 eV lower (3% of a mean formation energy) in 6 of them, by at most 0.8 eV. The larger ones among them had had about 50 to 65 starts on PET-MAD, where later ones have 112."], "first_starts_that_became_something_else_on_PET-MAD": {"Ir(CH3CH(CH2)CH3)F4* + F*": 68, "Ir(CH3CH(CH2)CH3)F3* + 2 F*": 14, "Ir(CH3CH(CH2)CH3)F2* + 3 F*": 1, "IrF5* + CH3CH(CH2)CH3*": 1}, "formation_energy_eV": {"reaction": "Ir(solid) + 4 CH4(g) + 5 HF(g) → Ir(CH3CH(CH2)CH3)F5* + 6 H2(g)", "rev-vdW-DF2": 2.83, "r²SCAN+rVV10": 2.68, "optB88-vdW": 2.08, "RPBE": 5.34, "range": "3.26 eV, 101% of their mean size (0.75 eV without RPBE)", "signs": "agree"}, "in_rev-vdW-DF2": {"bonded": "Ir to 1 Ir; F to 1 Al (×3)", "bonds_to_the_slab_Å": {"Ir1–Ir(s)": [2.81], "F15–Al(s)": [1.76], "F18–Al(s)": [1.74], "F19–Al(s)": [1.76]}, "own_bonds_Å": {"Ir1–C2": 2.04, "C2–C5": 1.53, "C5–H6": 1.15, "C5–C7": 1.53, "C5–C11": 1.53, "Ir1–F15": 2.34, "Ir1–F16": 1.89, "Ir1–F17": 1.89, "Ir1–F19": 2.22}, "bader_charge_e": -2.11, "bader_charges_e": {"Ir1": 1.35, "C2": -0.08, "C5": 0.05, "C7": 0.01, "C11": 0.02, "F15": -0.82, "F16": -0.51, "F17": -0.51, "F18": -0.84, "F19": -0.81}, "work_function_eV": {"clean": 5.18, "with_it": 5.74}, "d_band_centre_of_the_bonded_atoms_when_clean_eV": -1.7, "largest_move_of_a_slab_atom_Å": 0.26, "structure_Å": "Ir1 0.00 0.00 2.57; C2 1.90 -0.15 3.31; H3 1.76 -0.29 4.39; H4 2.30 -1.10 2.90; C5 2.89 1.00 3.06; H6 2.84 1.28 1.95; C7 4.31 0.50 3.33; H8 4.42 0.20 4.38; H9 4.57 -0.38 2.71; H10 5.05 1.30 3.13; C11 2.61 2.26 3.87; H12 3.30 3.07 3.58; H13 2.77 2.06 4.94; H14 1.58 2.62 3.74; F15 0.55 -2.17 1.89; F16 -0.57 1.33 3.79; F17 -0.69 -1.31 3.74; F18 -2.28 0.37 1.94; F19 0.48 2.03 1.81; Ir(s) 0.29 -0.16 -0.21; Al(s) 0.31 -2.78 0.25; Al(s) -2.21 0.72 0.24; Al(s) 0.28 2.47 0.11"}, "doubts": ["Some of these results are doubtful; see the notes after them."], "notes_on_the_results": {"doubts": ["In DFT 2 of its 3 starts didn't stay whole, and the lowest of those became Ir(CH3CH(CH2)CH3)F4* + F*, so this minimum may be a high and short-lived one, whose energy is no guide to how strongly the face binds it."]}, "run_times": ["a search for a fragment's poses with the learned potential PET-MAD (131 atoms): 1,365 s on 16 vCPUs (Intel Xeon).", "relaxations with a learned potential, and not DFT (131 atoms): 44 s on one shared H100.", "rev-vdW-DF2 relaxation of a slab, 4 runs (112 to 131 atoms): 81 to 1,343 s each on 16 vCPUs (AMD EPYC, Intel Xeon).", "rev-vdW-DF2 single point on a slab, with a search for lower electronic states, 3 runs (112 to 131 atoms): 57 to 543 s each on 16 vCPUs (AMD EPYC).", "r²SCAN+rVV10 single point on a slab, with a search for lower electronic states, 2 runs (112 to 131 atoms): 245 to 536 s each on 16 vCPUs (AMD EPYC, Intel Xeon).", "optB88-vdW single point on a slab, with a search for lower electronic states, 2 runs (112 to 131 atoms): 75 to 78 s each on 16 vCPUs (AMD EPYC, Intel Xeon).", "RPBE single point on a slab, with a search for lower electronic states, 2 runs (112 to 131 atoms): 50 to 87 s each on 16 vCPUs (AMD EPYC, Intel Xeon).", "rev-vdW-DF2 force constants of an adsorbate by finite differences in the DFT code, 4 runs (131 atoms): 876 to 2,321 s each on 16 vCPUs (AMD EPYC, Intel Xeon)."]}